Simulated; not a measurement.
{"formula": "Sn3F8", "space_group": "P2_1/c", "property": "point defect", "of": {"defect": "Sn vacancy", "site_is_one_of": [["Sn", "2a", 0, 0, 0], ["Sn", "4e", 0.3165, 0.0501, 0.3326]]}, "method": {"name": "r²SCAN+rVV10 supercell at one k-point, searched from several starting structures in PBEsol, corrected for its size, and set against HSE06's band edges", "program": "VASP 6.6.1, with our DFT code for the band edges and the permittivity, and pydefect 0.10.1 for the correction", "known_error": "This sort of defect wasn't checked systematically, but donors' levels deeper than 0.1 eV were 0.4 eV from measured ones on average, and anion vacancies' 0.6 eV; formation energies were 0.5 eV off for Schottky and Frenkel pairs, nearly all in halides, and a like calculation of neutral oxygen vacancies was 0.8 eV off."}, "notes": ["Charges from +2 to −2 were calculated, in a supercell of 88 atoms whose images lie 10.6 Å apart. There, at one mean-value k-point, away from Γ, VASP relaxed 17 defect structures with PBEsol, and then, with r²SCAN+rVV10, the best at each charge that the defect held. A relaxation stops, often at its first step in the second functional, once it is predicted to gain under 4 meV more in the first or 8 meV in the second, and that gain is counted. One that runs out of steps may have up to 50 meV left. The size correction (after Kumagai and Oba) uses a static permittivity of 7 to 25 by axis.", "Only the nearest neighbours are listed, so longer bonds may be left out.", "The remaining notes are on the crystal's structure and ground state.", "The gap of a halide in r²SCAN+rVV10 is typically 25 to 35% too narrow, by our tests."], "caution": "Some of these results are doubtful; see the notes after them.", "structure": {"cell": {"a": 5.044, "b": 5.278, "c": 13.371, "beta": 112.07}, "sites": [["Sn", "2a", 0, 0, 0], ["Sn", "4e", 0.3165, 0.0501, 0.3326], ["F", "4e", 0.086, 0.1115, 0.753], ["F", "4e", 0.1114, 0.1813, 0.4458], ["F", "4e", 0.2696, 0.6917, 0.4551], ["F", "4e", 0.3052, 0.0408, 0.1441]], "relaxed_in": "r²SCAN+rVV10", "starting_structure": "a calculated one from the Materials Project"}, "values": {"stable_charges": null, "transition_levels": null, "formation_energy_with_fermi_level_at_valence_band_top_eV": null, "formation_energy_with_fermi_level_in_mid_gap_eV": null}, "ground_state": {"method": "r²SCAN+rVV10", "program": "our DFT code", "energy_above_hull_meV_per_atom": 0, "magnetic_order": "none"}, "notes_on_the_results": {"notes": ["The band edges are HSE06's, by our DFT code, 4.5 eV apart. Aligned by the mean electrostatic potential, HSE06's valence-band top lies 0.39 eV below r²SCAN+rVV10's, and its conduction-band bottom 0.37 eV above r²SCAN+rVV10's, whose gap is 3.75 eV with the supercell's settings. These values leave out spin–orbit coupling, which hardly changes the ground state's gap. Unless it is said below, a deep level stays put while those edges move, so its depth changes by that edge's shift.", "The defect's levels aren't settled, since at a charge of +2 and +1 the whole cell rearranged. Started from the same rearrangement, the perfect supercell gains nothing that matters in PBEsol, so the rearrangement is the defect's own, and reaches too far for this cell.", "The study goes on without counting those runs of the defect, so none of the numbers below is settled. That leaves no calculated state at a charge of +2 and +1, though one there may be stable. It may lie far lower, so any formation energy below may be far too high, and any charge beyond those that were calculated is a guess. As the Fermi level rises through the gap, the defect's charge goes from 0 to −2. (0/−2) lies 1.31 eV above the valence-band top and 3.20 eV below the conduction-band bottom. It takes more than one electron at once, but there the charge −1 lies 0.03 eV higher, so near that a negative U isn't shown.", "At a charge of 0, one F atom nearby moves 1.8 Å away from the site, and then has 2 Sn at 2.06 to 2.12 Å and 3 F at 2.44 to 2.50 Å, while 4 other F atoms move 0.9 to 1.2 Å, and 3 atoms have between them formed 2 F–Sn bonds of 2.06 to 2.09 Å. At a charge of −2, its 4 nearest F (at first 2.10 to 2.50 Å away) move by 0.1 to 0.4 Å outwards.", "Formation energy, not settled: 1.22 eV with the Fermi level in mid-gap (3.11 eV at the valence-band top and −3.28 eV at the conduction-band bottom), under the conditions of growth that favour the defect most, with a chemical potential, counted from the element at 0 K, of −1.70 eV for Sn, in equilibrium with solid SnF₃ (structure by analogy). Under the conditions that favour it least, it costs 1.19 eV more. Where the energy is below zero, the defect would form until it had moved the Fermi level.", "At a charge of 0 the defect can capture an electron from the conduction-band bottom, which frees 3.16 eV. Its luminescence isn't settled, since its levels aren't, so these numbers are only for information. The atoms then move, by 14.9 amu^½ Å in mass-weighted distance, and give 2.22 eV to phonons, so the emission peaks at 0.94 eV. Of that relaxation, 0.36 eV is the correction for the cell's size, mostly for the ions' polarisation beyond it. The motion and its forces are only those within the cell. By the forces that set off that motion, the phonons' mean energy is 34 meV, and so the Huang–Rhys factor is 65. That makes the band 0.65 eV wide at half its height in the cold, and 0.85 eV at 300 K. The two states' parabolas cross 0.10 eV up, which is the classical barrier to capture without light. Any error in HSE06's gap passes into these energies. This capture is at the level (0/−1), 1.34 eV above the valence-band top and 3.16 eV below the conduction-band bottom. That isn't among the levels above, since the state at a charge of −1 misses being stable by 0.03 eV where it comes nearest. In that state, with one unpaired electron and 55% of the atoms' spin on one Sn, its 4 nearest F (at first 2.10 to 2.50 Å away) move about 0.15 Å outwards, and one F and one Sn have formed a bond of 2.20 Å.", "At a charge of +2 and +1 at least one starting structure didn't settle, or rearranged the whole cell, and is left out. It didn't settle on every site, so a lower one may have been missed.", "These further numbers aren't settled. States at a charge of +2 and +1 aren't counted, since the whole cell rearranged. If they are counted, then by r²SCAN+rVV10's own states, at +2, +1, 0, −1 and −2, (+2/−2) lies 1.41 eV above the valence-band top, and the uncounted state at a charge of +1 misses being stable by 0.48 eV."]}, "run_times": {"this_property": ["Our DFT code, r²SCAN single point (22 atoms, 32 k-points): 10 s on 4 vCPUs (AMD EPYC).", "Our DFT code, r²SCAN single point (22 atoms, 120 k-points): 9 s on 16 vCPUs (AMD EPYC).", "Our DFT code, r²SCAN single point with band energies, 2 runs (22 atoms, 32 k-points): 7 s (bands at 31 k-points) and 12 s (bands at 90 k-points) on 16 vCPUs (AMD EPYC).", "Our DFT code, r²SCAN single point with band energies (22 atoms, 60 k-points, bands at 4 k-points): 14 s on 4 vCPUs (AMD EPYC 9R45).", "Our DFT code, HSE06 single point with band energies (22 atoms, 18 k-points, bands at 4 k-points): 97 s on 16 vCPUs (Intel Xeon).", "Our DFT code, r²SCAN DFPT Γ-point phonons, permittivity and Born charges with their ground state (22 atoms, 32 k-points, further k-points of its own for the field's response): 2.0 min on 4 vCPUs (Intel Xeon 6975P-C).", "pydefect, finite-size charge corrections, 20 runs: 2 to 4 s each on 4 vCPUs, summing to 55 s.", "Its runs, timed or not, include those on the perfect crystal, and any on an element, but not those behind its hull of competing phases."]}}